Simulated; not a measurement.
{"formula": "Ba2Al2Ge3", "space_group": "C2/m", "property": "optical response and colour of a metal", "method": {"name": "r²SCAN", "program": "dft", "known_error": "In our tests on 21 metals, its reflectance near 633 nm missed the measured one by 4 percentage points in the median, but by 19 to 28 in copper, TiN and AuAl₂, and in an earlier test by 38 in VN."}, "notes": ["The spectrum is that of independent particles, without local fields or spin–orbit coupling. The free electrons' damping isn't calculated, but taken as 0.1 eV. The transitions between bands are smeared by 0.1 eV, and their lifetimes, which would smooth peaks and dips, are left out.", "A reflectance is a flat surface's at normal incidence, and the colour is that of its mirror reflection in daylight. They and ε are means over polarisations. The film is free-standing and has that mean ε, and the sunlight is AM1.5G. The sphere is far smaller than the wavelength, and a value for a range is a mean over photon energy.", "The lowest plasmon is taken as the first energy at which ε₁ rises through zero with an ε₂ under 2, or under 5 if that zero is sharp. The strongest peak of energy loss can lie far higher. Over 8 eV ε₁ often grazes zero, so the plasmon can be many eV wide, and another zero could have counted. Its energy hasn't been tested against measurement."], "values": {"unscreened_plasma_energy_of_free_electrons_eV": 1.87, "least_unscreened_plasma_energy_over_polarisations_eV": 1.07, "polarisation_of_plasmon_and_onset": "in the direction in which the crystal conducts best", "lowest_plasmon_eV": 11.52, "interband_onset_eV": null, "reflectance_percent": {"450 nm": 43, "550 nm": 41, "633 nm": 42, "650 nm": 43}, "permittivity_at_633_nm": {"ε1": 9.8, "ε2": 14}, "interband_ε2": {"0.5 eV": 10, "0.75 eV": 9.5, "1 eV": 9.7, "1.25 eV": 9.4, "1.5 eV": 11, "2 eV": 14, "3 eV": 16, "5 eV": 7.9}, "colour_CIELAB": {"L*": 70, "a*": 2, "b*": -2, "C*": 3}, "sunlight_absorbed_by_an_opaque_piece_percent": 59, "daylight_through_a_10_nm_film_percent": 32, "width_of_hyperbolic_range_eV": 0.03, "absorption_of_a_small_sphere_in_water_um2_per_um3": {"400 to 700 nm": 10, "700 to 1350 nm": 4.2}, "mean_interband_ε2_from_800_to_2500_nm": 9.7}, "structure": {"cell": {"a": 17.565, "b": 4.32, "c": 12.506, "beta": 125.3}, "sites": [["Ba", "4i", 0.1198, 0, 0.4572], ["Ba", "4i", 0.2341, 0, 0.8387], ["Al", "4i", 0.0777, 0, 0.1339], ["Al", "4i", 0.4677, 0, 0.1954], ["Ge", "4i", 0.0996, 0, 0.9451], ["Ge", "4i", 0.3602, 0, 0.7267], ["Ge", "4i", 0.4372, 0, 0.3838]], "relaxed_in": "r²SCAN", "starting_structure": "a calculated one from the Alexandria database"}, "ground_state": {"method": "r²SCAN", "program": "dft", "energy_above_hull_meV_per_atom": 43, "magnetic_order": "none"}, "notes_on_the_results": {"notes": ["The free electrons' plasma energy is 1.87 eV (2.3 along b, 2.0 at 8° from c and 1.1 nearly perpendicular to the bc plane). The plasmon is given for light polarised in the direction in which the crystal conducts best. That polarisation's ε₁ first rises through zero at 0.65 eV, but with an ε₂ of 9.8 that is too damped to count as a plasmon. The lowest zero that is sharp, or has little loss, is the plasmon at 11.52 eV.", "Up to 8 eV, the mean ε₂ of the transitions between bands has a local peak of 17 at 3.1 eV. For light polarised in the direction in which the crystal conducts best, the ε₂ of the transitions between bands is already over 1 at 0.3 eV, the lowest energy that is looked at, so no onset is given. A clear window, in which it stays under 1 just above the plasmon, is looked for only where the plasmon lies under 5 eV.", "At 633 nm, by axis, ε is 7.5 + 12i at 52° from c, 9.5 + 20i at 16° from a and 13 + 10i along b. Depending on the polarisation, the reflectance runs from 39 to 49%, a contrast of 10 points.", "The absorption of a small sphere of it in water has no strong, clear peak between 0.5 and 5 eV, but rises to 66 μm² per μm³ by 5 eV. The sphere's plasmon needs ε₁ near −3.5 and a small ε₂.", "From 3.32 eV to 4.14 eV, ε₁ is negative for one polarisation and positive for another, and that is the widest of several such stretches. But to count as hyperbolic it has to be larger in size than ε₂ in both, and no such range is 0.05 eV wide. Within that stretch it comes nearest at 3.94 eV, where ε is −3.6 + 13i along b and 4.6 + 17i at 18° from a."]}, "run_times": {"this_property": ["r²SCAN single point with independent-particle optics (14 atoms, 180 k-points, 195 bands, k·p interpolation between the k-points): 1.7 min on 16 vCPUs (Intel Xeon)."]}}